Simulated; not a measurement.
{"formula": "SrCoZn3", "space_group": "Pm-3m", "property": "magnetocrystalline anisotropy and orbital moments", "method": {"name": "r²SCAN with spin–orbit coupling, by second variation with a local stand-in for r²SCAN's exchange–correlation kernel in the spins' response", "program": "dft", "known_error": "We haven't tested its orbital moments against measurements."}, "notes": ["In the calculated order, spins are opposed in all of the Co–Co pairs at 4.63 Å and in none at 6.55 Å. The real crystal's pattern can be another.", "Orbital moments are means over a site's atoms, within atomic spheres, in second variation, and positive where parallel to the atom's spin.", "The finest k-mesh has 216 points, with 115 empty bands and a smearing of 0.1 eV.", "The remaining notes are on the crystal's structure and ground state.", "r²SCAN puts the magnetic metals Cr, Fe and Co too low in energy beside many of their compounds, so one that has been made can seem unstable, most of all where that element is among its competing phases."], "caution": "The crystal's structure or ground state is in some doubt; see the notes after the results.", "structure": {"cell": {"a": 4.634}, "sites": [["Sr", "1a", 0, 0, 0], ["Co", "1b", 0.5, 0.5, 0.5], ["Zn", "3c", 0, 0.5, 0.5]], "relaxed_in": "r²SCAN", "starting_structure": "a calculated one from the Alexandria database"}, "values": {"anisotropy_constant_MJ_per_m3": null, "orbital_moments_μB": {"spins along a": {"Co": 0.048}}}, "ground_state": {"method": "r²SCAN", "program": "dft", "energy_above_hull_meV_per_atom": 126, "magnetic_order": "antiferromagnetic"}, "notes_on_the_results": {"notes": ["Spin–orbit coupling is added to the collinear state by second variation. In r²SCAN the spin moments within atomic spheres are Co ±1.07 μB.", "The crystal and its order are cubic, so to second order in the coupling no direction is favoured. The fourth-order constant that is left isn't calculated. In a metal it is usually some hundredths of a MJ/m³, but can be much more where an atom has a large orbital moment.", "The remaining notes are on the crystal's structure and ground state.", "Only some starts reach its moments, and DFT often gives such a metal moments that the real one lacks, so this one's may not be real."]}, "run_times": {"this_property": ["r²SCAN single point with force-theorem magnetic anisotropy (10 atoms, 6×6×6 k-mesh, spin-polarised): 57 s on 4 vCPUs (Intel Xeon)."]}}